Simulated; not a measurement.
{"formula": "Co(C2H8N2)(C2O4)", "space_group": "P-1", "property": "dielectric response", "method": {"name": "r²SCAN+rVV10 finite displacements for the vibrations and the Born charges, by forces and Berry phases, and HSE06 perturbation theory for the electronic permittivity, at 0 K, in its magnetic order", "program": "dft", "known_error": "In our tests of this method on magnetic insulators in which HSE06 gave a value, most of them with a U, the electronic permittivity was typically 5% from the measured one (12 crystals, whose mean errors reached 10%), and the static one typically 7% (15, many measured at room temperature, whose mean errors reached 21%), but no tested crystal was molecular or hydrogen-bonded or was made of layers or chains."}, "notes": ["Perturbation theory here doesn't take r²SCAN with spin, so the electronic permittivity is HSE06's, on the same structure.", "Harmonic stretches of bonds to H lie several per cent above the real ones.", "Any group that turns in the real crystal, and would add to the static permittivity, is held here in one orientation.", "The indices and the reflectance, at normal incidence, hold well below the gap and above the vibrations, and the polarisability is by Clausius and Mossotti's relation. A single permittivity is a mean over directions, and the single index and the reflectance follow from the mean electronic permittivity. The principal indices are listed lowest first, and the birefringence is their spread.", "Tensors have x along a and y in the plane of a and b, and a Born tensor is that of the atom at its site's listed position, with a row for each direction of the field. An element's sites are numbered in the structure's order.", "The listed frequencies are harmonic, at Γ and transverse, with each degenerate set given once. Stability away from Γ wasn't calculated.", "The remaining notes are on the crystal's structure and ground state.", "Without a U, the gap in r²SCAN+rVV10 of a compound with moments on an open d shell can be several times too narrow.", "r²SCAN+rVV10 can choose the wrong magnetic order, or give one to a crystal that really has none."], "structure": {"cell": {"a": 5.409, "b": 5.468, "c": 5.745, "alpha": 105.33, "beta": 94.31, "gamma": 101.52}, "sites": [["N", "2i", 0.3023, 0.1369, 0.2997], ["H", "2i", 0.2245, 0.8592, 0.4902], ["H", "2i", 0.2514, 0.2725, 0.4353], ["H", "2i", 0.4218, 0.7884, 0.2599], ["H", "2i", 0.4575, 0.2323, 0.2418], ["Co", "1a", 0, 0, 0], ["C", "2i", 0.0974, 0.493, 0.9083], ["C", "2i", 0.3817, 0.9427, 0.4061], ["O", "2i", 0.1632, 0.6895, 0.8332], ["O", "2i", 0.1752, 0.2869, 0.847]], "relaxed_in": "r²SCAN+rVV10", "starting_structure": "a measured one from the Crystallography Open Database"}, "values": {"static_permittivity": 3.82, "electronic_permittivity": 2.65, "ionic_permittivity": 1.17, "refractive_index": 1.63, "principal_refractive_indices": [1.565, 1.567, 1.744], "birefringence": 0.179, "reflectance_below_the_gap": 0.057, "electronic_polarisability_Å3_per_formula_unit": 13.5, "static_permittivity_tensor": [[3.64, -0.25, 0.1], [-0.25, 4.38, -0.18], [0.1, -0.18, 3.43]], "electronic_permittivity_tensor": [[2.48, -0.13, 0.01], [-0.13, 3.01, -0.04], [0.01, -0.04, 2.46]], "born_charges_e": [{"site": "N", "mean": -0.74, "tensor": [[-0.82, 0.05, -0.32], [0.05, -0.58, 0.18], [-0.29, 0.15, -0.8]]}, {"site": "H1", "mean": 0.03, "tensor": [[-0.05, -0.04, 0], [-0.07, 0.02, 0.05], [0.02, 0.03, 0.11]]}, {"site": "H2", "mean": 0.26, "tensor": [[0.32, 0.05, -0.02], [-0.03, 0.14, -0.05], [-0.04, -0.02, 0.31]]}, {"site": "H3", "mean": 0.0, "tensor": [[0.13, 0.04, 0.01], [0.06, -0.07, -0.08], [0.01, -0.06, -0.06]]}, {"site": "H4", "mean": 0.33, "tensor": [[0.46, 0.13, -0.06], [0.14, 0.23, -0.1], [-0.07, -0.02, 0.3]]}, {"site": "Co", "mean": 1.98, "tensor": [[1.69, -0.24, 0.34], [-0.23, 2.56, -0.02], [0.34, 0.02, 1.69]]}, {"site": "C1", "mean": 1.56, "tensor": [[0.84, -0.39, -0.23], [-0.54, 3.16, -0.11], [-0.25, -0.02, 0.68]]}, {"site": "C2", "mean": 0.33, "tensor": [[0.25, -0.22, 0.03], [-0.1, 0.48, -0.06], [0.01, -0.23, 0.24]]}, {"site": "O1", "mean": -1.41, "tensor": [[-0.92, 0.2, 0.16], [-0.23, -2.47, 0.55], [0.2, 0.12, -0.83]]}, {"site": "O2", "mean": -1.35, "tensor": [[-1.05, 0.31, 0.25], [0.84, -2.19, -0.36], [0.24, 0.04, -0.81]]}], "infrared_active_frequencies_cm-1": [151, 161, 189, 206, 218, 232, 296, 317, 394, 446, 467, 608, 781, 808, 1029, 1097, 1127, 1343, 1346, 1410, 1497, 1602, 1641, 3067, 3131, 3376, 3466], "permittivity_that_each_adds": [0.05, 0.05, 0.17, 0.04, 0.14, 0.09, 0.02, 0.26, 0.02, 0.03, 0.04, 0.03, 0.03, 0.0, 0.03, 0.01, 0.01, 0.01, 0.01, 0.0, 0.0, 0.06, 0.06, 0.0, 0.0, 0.0, 0.0], "other_optical_frequencies_cm-1": [113, 160, 183, 199, 238, 258, 495, 538, 595, 610, 848, 904, 984, 993, 1071, 1193, 1322, 1379, 1397, 1440, 1485, 1612, 1649, 3052, 3109, 3378, 3464], "highest_polar_longitudinal_frequency_cm-1": 3473}, "ground_state": {"method": "r²SCAN+rVV10", "program": "dft", "energy_above_hull_meV_per_atom": 104, "magnetic_order": "antiferromagnetic"}, "notes_on_the_results": {"notes": ["Light that passes straight through the layers has indices of 1.566 and 1.744, which differ by 0.178.", "For a field straight across the layers the static permittivity is 3.46. Of the 1.17 that the ions add to the mean permittivity, 0.26 comes from the vibration at 317 cm⁻¹ (kinetic energy 60% Co and 27% O), 0.17 from that at 189 cm⁻¹ (40% O, 35% Co and 11% C) and 0.14 from that at 218 cm⁻¹ (40% N, 29% H and 22% O). The polar vibrations' mean frequency, weighted by what each adds and taken over inverse squares, is 269 cm⁻¹. That leaves out those under 161 cm⁻¹, which together add only 0.05.", "The lowest optical vibration's kinetic energy is 73% O, 13% N and 10% C, and the highest one's 92% H.", "The structure's symmetry forbids piezoelectricity.", "For comparison, the crystal was relaxed again and calculated wholly in PBEsol, with a U of 3.32 eV on Co, without dispersion forces. Its volume there is 4.3% larger. Its gap on the k-mesh is then 2.19 eV. That gives a mean electronic permittivity of 2.84 and a static one of 4.12, with the lowest vibration at 110 cm⁻¹. That relaxation, and any run in PBEsol with phonons or Berry phases, count in this record's times, but not in its values.", "The remaining notes are on the crystal's structure and ground state.", "The crystal's relaxation began in space group C2/m with 19 atoms in the primitive cell, and didn't keep that symmetry."]}, "run_times": {"this_property": ["r²SCAN+rVV10 finite-difference Γ-point phonons with their ground state (38 atoms, 48 k-points, spin-polarised): 43 min on 16 vCPUs (Intel Xeon).", "r²SCAN+rVV10 single point with Berry-phase polarisation, 58 runs (38 atoms, 100 k-points, spin-polarised): 70 s to 3.0 min each on 16 vCPUs (Intel Xeon), summing to 2.0 h.", "HSE06 single point (38 atoms, 18 k-points, spin-polarised): 2.0 min on 16 vCPUs (Intel Xeon).", "HSE06 DFPT permittivity and Born charges with their ground state (38 atoms, 18 k-points, further k-points of its own for the field's response, spin-polarised): 14 min on 32 vCPUs (Intel Xeon).", "PBEsol+U single point, 2 runs (38 atoms, 36 k-points, spin-polarised): 11 to 13 s each on 16 vCPUs (AMD EPYC).", "PBEsol+U search for the lowest filling of the orbitals (38 atoms, 12 k-points, spin-polarised, light settings): 2.6 min on 4 vCPUs (AMD EPYC).", "PBEsol+U relaxation, 2 runs (38 atoms, spin-polarised): 32 s (36 k-points, 13 steps) and 33 s (140 k-points, 2 steps) on 16 vCPUs (AMD EPYC).", "PBEsol+U single point with band energies, 3 runs (38 atoms, 140 k-points, spin-polarised): from 23 s (bands at 30 k-points) to 35 s (bands at 131 k-points) on 16 vCPUs (AMD EPYC), summing to 85 s.", "PBEsol+U DFPT Γ-point phonons, permittivity and Born charges with their ground state (38 atoms, 48 k-points, 192-point k-mesh for the field's response in a reduced basis, spin-polarised): 2.4 h on 16 vCPUs (Intel Xeon).", "Together these used 90 vCPU-hours."]}}